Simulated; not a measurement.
{"formula": "CrB", "space_group": "I4_1/amd", "property": "magnetic moments under pressure", "method": {"name": "r²SCAN, from cells of slightly less and more volume with the shape and atoms relaxed, at 0 K", "program": "dft", "known_error": "In our tests of r²SCAN on three strongly magnetic metals, the net moment's fall with pressure was within 12% of the measured one in two of them, but three times too small in YFe₂, and in 29 crystals whose d ln m/d ln V was 1 or more, another meta-GGA found no magnetic order in half, and typically differed by a factor of two in the rest."}, "caution": "The crystal's structure or ground state is in some doubt; see the notes after the results.", "structure": {"origin_choice": 2, "cell": {"a": 2.907, "c": 15.594}, "sites": [["Cr", "8e", 0, 0.25, 0.0724], ["B", "8e", 0, 0.25, 0.2174]], "relaxed_in": "r²SCAN", "starting_structure": "a calculated one from the Materials Project"}, "values": {"log_moment_slope_with_log_volume": 19.0, "hydrostatic_bulk_modulus_GPa": 265}, "measured": ["Measured on CrB (Cmcm): bulk modulus 269 GPa (powder, X-ray diffraction under hydrostatic compression)."], "ground_state": {"method": "r²SCAN", "program": "dft", "energy_above_hull_meV_per_atom": 0, "magnetic_order": "antiferromagnetic", "kind_of_order_is_decided_in_this_method": false}, "notes_on_the_results": {"notes": ["With 2% less and more volume (steps of 0.02 in ln V), and the shape and atoms relaxed, in the same magnetic order, the pressure changes by +5.65 and −4.94 GPa, which is a bulk modulus of 265 GPa. Each 1% of volume changes a by 0.37% and c by 0.26%.", "The integral of the spin density's size, which is 0.27 μB per atom, changes by −40.24% when squeezed and by +35.79% when stretched, so d ln m/d ln V is 19.01.", "The remaining notes are on the crystal's structure and ground state.", "The magnetic order is undecided, since the lowest states are too close to rank with confidence. DFT often gives a metal weak moments that the real one lacks, so this one's may not be real."]}, "run_times": {"this_property": ["r²SCAN relaxation in a fixed cell, 8 runs (16 atoms, 672 k-points, spin-polarised): from 38 s (1 step) to 3.1 min (4 steps) on 16 vCPUs, summing to 13 min."]}}